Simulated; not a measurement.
{"formula": "Cs3HSe2O8", "space_group": "C2/c", "property": "relaxed structure and formation energy", "method": {"name": "r²SCAN", "program": "dft", "known_error": "On oxides and halides in our tests, it missed measured formation enthalpies by 0.07 eV per atom and volumes by 1% on average. Its competing phases and elements may have used any of our builds. Put on one zero, their energies agreed within 0.13 meV per atom in nine of ten, but about one magnetic run in fifty ended in another state."}, "notes": ["A learned potential took the relaxation's first steps, and DFT finished it. No distortion of lower symmetry was looked for, except any that an order of spins or orbitals brings, so the crystal may be unstable against one.", "The hull is built from a list of measured and predicted phases of these elements, in the same method. Most of those were relaxed by a learned potential and then loosely by DFT, which in a few left the potential's cell as it was.", "A label such as Cs1 counts that element's sites, in the structure's order.", "The formation energy is relative to bcc Cs, H₂ molecules, trigonal Se and O₂ molecules.", "The gap in r²SCAN is typically 20 to 30% too narrow, by our tests."], "structure": {"cell": {"a": 16.083, "b": 6.425, "c": 10.975, "beta": 102.67}, "sites": [["Cs", "4e", 0, 0.2515, 0.25], ["Cs", "8f", 0.1903, 0.2784, 0.6526], ["H", "4a", 0, 0, 0], ["Se", "8f", 0.1161, 0.2129, 0.9663], ["O", "8f", 0.0098, 0.1623, 0.9484], ["O", "8f", 0.1243, 0.4329, 0.8958], ["O", "8f", 0.1552, 0.2265, 0.1172], ["O", "8f", 0.156, 0.0166, 0.903]], "relaxed_in": "r²SCAN", "before_relaxation": {"source": "a calculated one from the Materials Project", "space_group": "C2/c", "cell": {"a": 16.484, "b": 6.502, "c": 11.241, "beta": 101.85}, "sites": [["Cs", "4e", 0, 0.2541, 0.25], ["Cs", "8f", 0.1909, 0.2752, 0.6522], ["H", "4a", 0, 0, 0], ["Se", "8f", 0.1154, 0.2137, 0.9653], ["O", "8f", 0.0102, 0.162, 0.9496], ["O", "8f", 0.1229, 0.4353, 0.8945], ["O", "8f", 0.154, 0.2296, 0.1142], ["O", "8f", 0.1553, 0.0167, 0.9014]]}}, "values": {"formation_energy_eV_per_atom": -1.386, "energy_above_hull_meV_per_atom": 0, "cohesive_energy_eV_per_atom": 3.68, "band_gap_eV": 4.85, "gap_is_direct": true, "least_direct_gap_eV": 4.85, "density_g_per_cm3": 4.12, "volume_Å3_per_atom": 19.76, "magnetic_order": "none", "dimensions_of_bonding": 3, "is_polar": false, "nearest_neighbours_Å": {"H–O": 1.21, "Se–O": 1.63, "Cs–O": 3.04}, "neighbours": {"Cs1": "10 O at 3.04 to 3.42 Å", "Cs2": "10 O (9 at 3.08 to 3.37 and 1 at 3.85 Å) [1 more O at 4.32 Å]", "H": "2 O at 1.21 Å (180° apart)", "Se": "4 O (1 at 1.63, 2 at 1.64 and 1 at 1.71 Å) [SeO₄ tetrahedron, angles 106 to 113°]", "O1": "1 H at 1.21 Å, 1 Se at 1.71 Å and 3 Cs (1 at 3.25, 1 at 3.40 and 1 at 3.42 Å)", "O2": "1 Se at 1.63 Å and 4 Cs (3 at 3.04 to 3.35 and 1 at 3.85 Å)", "O3 and O4": "1 Se at 1.64 Å and 4 Cs at 3.08 to 3.37 Å"}, "shortest_distances_of_other_pairs_Å": {"Cs–Se": 3.81}, "lowest_mixture_of_other_formulas": [{"formula": "Cs2SeO4", "space_group": "Pnma", "share_of_atoms": 0.5, "formation_energy_eV_per_atom": -1.561, "structure_is_from": "the Materials Project"}, {"formula": "CsHSeO4", "space_group": "P2_1/c", "share_of_atoms": 0.5, "formation_energy_eV_per_atom": -1.202, "structure_is_from": "the Materials Project"}], "energy_above_that_mixture_meV_per_atom": -4}, "measured": ["Measured: volume 19.81 Å³/atom (diffraction)."], "notes_on_the_results": {"notes": ["Another structure of this formula, a measured one (COD 1535130) in space group P2_1/m, lies 3 meV per atom below the crystal, which counts as a tie, and has nearly the same volume.", "The relaxed crystal is itself among the listed phases, one from the Materials Project, and the Materials Project or the COD lists a sample in its space group.", "No moments survive from a start with parallel spins.", "The band gap is direct, at Γ."]}, "run_times": {"relaxation_and_ground_state": ["r²SCAN single point, 2 runs (28 atoms): 12 s (72 k-points) and 16 s (24 k-points, spin-polarised) on 16 vCPUs (AMD EPYC).", "r²SCAN relaxation (28 atoms, 24 k-points, 5 steps): 15 s on 16 vCPUs (AMD EPYC).", "r²SCAN single point with band energies, 2 runs (28 atoms, 24 k-points): 16 s (bands at 29 k-points) and 20 s (bands at 56 k-points) on 16 vCPUs (AMD EPYC).", "Together these used 21 vCPU-minutes."]}}